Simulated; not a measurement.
{"formula": "ScHf2Zr5", "space_group": "I4/mmm", "property": "plasma frequency and Fermi velocity", "method": {"name": "r²SCAN", "program": "The DFT code and BoltzTraP2 26.3.1", "known_error": "In our tests on 28 metals, its plasma frequencies missed the measured ones by 13% in the median and were mostly too high, most of all in the magnets Fe and FeSn, at 1.7 and 2.6 times the measured."}, "notes": ["BoltzTraP2 interpolated the bands from 114 irreducible k-points. The sums over the Fermi surface are at 300 K, without spin–orbit coupling. The plasma frequency is Drude's, unscreened. All electrons are taken to have one mean free path λ, which isn't calculated. Correlations that make electrons heavier are left out."], "values": {"plasma_frequency_eV": 5.06, "rms_fermi_velocity_1e5_m_per_s": 3.96, "resistivity_times_mean_free_path_1e-16_ohm_m2": 8.06, "lowest_plasma_frequency_eV": 4.97, "highest_plasma_frequency_eV": 5.11, "resistivity_times_mean_free_path_along_best_axis_1e-16_ohm_m2": 7.94, "resistivity_times_mean_free_path_along_worst_axis_1e-16_ohm_m2": 8.3}, "structure": {"cell": {"a": 6.412, "c": 8.998}, "sites": [["Sc", "2a", 0, 0, 0], ["Hf", "4c", 0, 0.5, 0], ["Zr", "2b", 0, 0, 0.5], ["Zr", "8f", 0.25, 0.25, 0.25]], "relaxed_in": "r²SCAN", "starting_structure": "a calculated one from the Alexandria database"}, "ground_state": {"method": "r²SCAN", "program": "dft", "energy_above_hull_meV_per_atom": 106, "magnetic_order": "none"}, "notes_on_the_results": {"notes": ["The plasma frequency is 5.11 eV in the ab plane and 4.97 along c, with a root mean square of 5.06. On their own k-mesh, these sums have 1.45 states per eV and atom at the Fermi level.", "The resistivity times λ is 7.94 × 10⁻¹⁶ Ω m² in the ab plane and 8.30 along c, with a harmonic mean of 8.06."]}, "run_times": {"this_property": ["r²SCAN single point with band energies, 2 runs (8 atoms, 6×6×6 k-mesh): 12 s (bands at 46 k-points) and 17 s (bands at 114 k-points) on 4 vCPUs (AMD EPYC).", "r²SCAN single point with band energies (8 atoms, 6×6×6 k-mesh, bands at 320 k-points): 13 s on 16 vCPUs (AMD EPYC).", "BoltzTraP2, band interpolation and Boltzmann transport, 2 runs (8 atoms, 11 bands): 5 s (46 irreducible k-points) and 6 s (114 irreducible k-points) on 4 vCPUs (Intel Xeon).", "Together these used 6.1 vCPU-minutes."]}}